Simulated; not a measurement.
{"formula": "TlPdNpTe3", "space_group": "P2_1/m", "property": "orbital make-up of the electronic states", "method": {"name": "r²SCAN+rVV10, with Löwdin's projections of the states", "program": "our DFT code", "known_error": "In our tests on 61 crystals, our DFT code and VASP agreed within 0.05 eV on a centre and 1 point on a share nine times in ten, but another choice of orbitals often changes a share by 10 to 60% of itself, and typically moves a centre by 0.1 eV, or by 0.3 for an early metal's d and 0.7 for a metal's p."}, "notes": ["Our DFT code projects the states on free atoms' orbitals, made orthogonal by Löwdin's method, and our own script averages over energy, so counts and shares are approximate.", "A shell's centre is the mean energy of the middle 80% of its filled states, over all its element's atoms, and its marks are the means around their 10% and 90% points. Its count includes its share of the bonds, so a formally empty shell has one too.", "Energies are from the Fermi level, and states are counted down to −12 eV, or −17 for Tl 6s, Tl 6p, Np 6d, Te 5s and Te 5p. A shell may have gaps between its marks, so its centre is a mean and needn't be a level. Weight in a distant band can pull a mark far out, and the centre too.", "In reality the 5f states of Np are much changed by spin–orbit coupling and by correlation, which are left out, so their figures are only a rough guide.", "Densities of states are of both spins, and are converged to about 5%, except beside narrow peaks and in dips. Those at the Fermi level are averaged over about 0.1 eV, so beside a steep edge they take in its tail.", "The rest of the states lies in shells that aren't named, such as most elements' outer s, or in no orbital, as between the atoms. Most metals' empty p shells aren't projected on, so their neighbours' counts and shares take in part of that weight.", "The d shell of Np is wide enough to take in part of the neighbours' states, so its weight in the filled states and at the Fermi level can be too high.", "These states are calculated without spin–orbit coupling, which would split Te 5p and Tl 6p.", "The remaining notes are on the crystal's structure and ground state.", "A partly filled 5f shell has several states in r²SCAN, and a calculation can end in one that is up to 0.1 eV per atom above the lowest, with another gap and another ranking of the magnetic orders. In our tests, r²SCAN's volumes for metals with moments on uranium, plutonium or americium ran from 6% too small to 15% too large.", "The ground state's moments on neptunium are the spins alone, without the orbital moments that spin–orbit coupling brings. The real moments on neptunium, and their order, may be quite different, and in many such metals they vanish.", "DFT can miss strong correlation in the 5f bands of neptunium, so the real states at the Fermi level may be quite different.", "r²SCAN+rVV10 can give a metal moments that are too large, or that the real one lacks, and can choose the wrong order."], "structure": {"cell": {"a": 9.522, "b": 4.33, "c": 9.925, "beta": 109.83}, "sites": [["Tl", "2e", 0.1985, 0.25, 0.2301], ["Pd", "2e", 0.0904, 0.25, 0.5889], ["Np", "2e", 0.6838, 0.25, 0.1564], ["Te", "2e", 0.0996, 0.25, 0.8696], ["Te", "2e", 0.544, 0.25, 0.8259], ["Te", "2e", 0.7933, 0.25, 0.486]], "relaxed_in": "r²SCAN+rVV10", "starting_structure": "a calculated one from the Alexandria database"}, "values": {"filled_shells": {"Tl 6s": {"electrons_per_atom": 1.9, "centre_eV": -4.96, "lower_mark_eV": -6.2, "upper_mark_eV": -1.5}, "Tl 6p": {"electrons_per_atom": 1.1, "centre_eV": null, "lower_mark_eV": null, "upper_mark_eV": -1.0}, "Pd 4d": {"electrons_per_atom": 9.3, "centre_eV": -2.87, "lower_mark_eV": -4.4, "upper_mark_eV": -1.0}, "Np 6d": {"electrons_per_atom": 2.4, "centre_eV": null, "lower_mark_eV": null, "upper_mark_eV": -0.8}, "Np 5f": {"electrons_per_atom": 4.1, "centre_eV": -1.01, "lower_mark_eV": -1.8, "upper_mark_eV": -0.5}, "Te 5s": {"electrons_per_atom": 1.7, "centre_eV": -10.97, "lower_mark_eV": -11.8, "upper_mark_eV": -8.1}, "Te 5p": {"electrons_per_atom": 4.2, "centre_eV": -2.48, "lower_mark_eV": -4.7, "upper_mark_eV": -0.7}}, "states_at_the_fermi_level_per_eV_per_atom": 0.4, "mean_states_per_eV_per_atom_in_ranges_from_the_fermi_level": {"−1.5 to 0 eV": 1.01, "−0.3 to 0 eV": 0.54, "0 to 0.3 eV": 0.48, "0 to 1.5 eV": 0.56}, "shares_at_the_fermi_level_percent": {"Te 5p": 46, "Pd 4d": 23, "Np 5f": 17, "Np 6d": 7, "Tl 6p": 2, "Tl 6s": 2, "Te 5s": 1, "the rest": 3}, "states_at_the_fermi_level_per_eV_per_atom_of_its_element": {"Tl 6s": 0.041, "Tl 6p": 0.049, "Pd 4d": 0.55, "Np 6d": 0.17, "Np 5f": 0.41, "Te 5s": 0.007, "Te 5p": 0.37}}, "ground_state": {"method": "r²SCAN+rVV10", "program": "our DFT code", "energy_above_hull_meV_per_atom": 96, "magnetic_order": "antiferromagnetic"}, "notes_on_the_results": {"notes": ["Part of Tl 6p lies far down, among the s bands, which pull its lower mark down to −11.1 eV, and can pull its centre too, which comes out at −4.07 eV, so neither is given as a value.", "Part of Np 6d lies far down, among the s bands, which pull its lower mark down to −10.2 eV, and can pull its centre too, which comes out at −3.09 eV, so neither is given as a value.", "Within 1.5 eV of the Fermi level the density of states, per eV and atom and averaged over about 0.1 eV, is highest (1.78) at +1.15 eV. It stays above half of that from +1.07 to +1.33 eV. Within 1.5 eV of the Fermi level it is lowest (0.14) at the upper end of that range."]}, "run_times": {"this_property": ["Our DFT code, r²SCAN+rVV10 single point with density of states (24 atoms, 96 k-points, 420-point k-mesh for the density of states, spin-polarised): 12 min on 16 vCPUs (Intel Xeon)."]}}